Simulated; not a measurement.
{"formula": "Fe3Ir", "space_group": "I4/mmm", "property": "relaxed structure and formation energy", "method": {"name": "r²SCAN", "program": "dft", "known_error": "On magnetic metals in our tests, it missed measured formation enthalpies by 0.08 eV per atom and volumes by 2% on average. Its competing phases and elements may have used any of our builds. Put on one zero, their energies agreed within 0.13 meV per atom in nine of ten, but about one magnetic run in fifty ended in another state."}, "notes": ["A learned potential took the relaxation's first steps, and DFT finished it. No distortion of lower symmetry was looked for, except any that an order of spins or orbitals brings, so the crystal may be unstable against one.", "The values with spin–orbit coupling rest on a further run, with no atom moved and the spins started along c. All the others leave it out.", "The hull is built from a list of measured and predicted phases of these elements, in the same method. Most of those were relaxed by a learned potential and then loosely by DFT, which in a few left the potential's cell as it was.", "In our tests the cohesive energies of 22 transition metals missed by 0.4 eV per atom on average, and a compound carries its elements' errors in proportion.", "The states at the Fermi level are averaged over about 0.1 eV.", "A label such as Fe1 counts that element's sites, in the structure's order.", "The formation energy is relative to ferromagnetic bcc Fe and fcc Ir.", "r²SCAN puts the magnetic metals Cr, Fe and Co too low in energy beside many of their compounds, so one that has been made can seem unstable, most of all where that element is among its competing phases. In our tests, the formation energies of CoSb, Co₂P, Zr₂Co, HfCo₂, FeGe, FeSi and Cr₃Si lay about 0.1 to 0.2 eV per atom above measured ones, but those of Pt's alloys with Cr or Fe (CrPt₃, FePt, FePt₃ and Fe₃Pt) lay about as far below.", "The magnetic orders were compared without spin–orbit coupling, which is strong on Ir, and can change which is lowest.", "r²SCAN can give a metal moments that are too large, or that the real one lacks, and can choose the wrong order."], "values": {"formation_energy_eV_per_atom": -0.02, "energy_above_hull_meV_per_atom": 144, "cohesive_energy_eV_per_atom": 5.3, "band_gap_eV": 0.0, "states_at_fermi_level_per_eV_per_atom": 0.69, "unenhanced_sommerfeld_coefficient_mJ_per_K2_per_mol_of_atoms": 1.62, "density_g_per_cm3": 11.59, "volume_Å3_per_atom": 12.89, "magnetic_order": "ferromagnetic", "kind_of_order_is_decided_in_this_method": true, "net_moment_μB_per_formula_unit": 9.46, "formation_energy_with_spin_orbit_eV_per_atom": -0.022, "band_gap_with_spin_orbit_eV": 0.0, "states_at_fermi_level_with_spin_orbit_per_eV_per_atom": 0.7, "dimensions_of_bonding": 3, "is_polar": false, "nearest_neighbours_Å": {"Fe–Fe": 2.53, "Fe–Ir": 2.53}, "neighbours": {"Fe1": "4 Ir at 2.53 Å and 8 Fe at 2.69 Å [cuboctahedron]", "Fe2": "8 Fe (4 at 2.53 and 4 at 2.69 Å) and 4 Ir at 2.69 Å [cuboctahedron]", "Ir": "12 Fe (4 at 2.53 and 8 at 2.69 Å) [cuboctahedron]"}, "shortest_distances_of_other_pairs_Å": {"Ir–Ir": 3.58}, "lowest_mixture_of_other_formulas": [{"formula": "Fe13Ir3", "space_group": "P4/mmm", "share_of_atoms": 0.8, "formation_energy_eV_per_atom": -0.133, "structure_is_by_analogy": true}, {"formula": "FeIr", "space_group": "Pm-3m", "share_of_atoms": 0.2, "formation_energy_eV_per_atom": -0.2, "structure_is_by_analogy": true}], "energy_above_that_mixture_meV_per_atom": 127}, "structure": {"cell": {"a": 3.579, "c": 8.052}, "sites": [["Fe", "2a", 0, 0, 0], ["Fe", "4d", 0, 0.5, 0.25], ["Ir", "2b", 0, 0, 0.5]], "relaxed_in": "r²SCAN", "before_relaxation": {"source": "a calculated one from the Open Quantum Materials Database", "space_group": "I4/mmm", "cell": {"a": 3.621, "c": 7.293}, "sites": [["Fe", "2a", 0, 0, 0], ["Fe", "4d", 0, 0.5, 0.25], ["Ir", "2b", 0, 0, 0.5]]}}, "notes_on_the_results": {"notes": ["The crystal lies 144 meV per atom above another structure of this formula, one built by analogy with a form of Fe₃Co, in space group P4/mmm. That structure has a formation energy of −0.164 eV per atom and 12.7 Å³ per atom, and is listed with 4 atoms in its primitive cell. On its own mesh of k-points, that structure's gap is zero in r²SCAN."]}, "run_times": {"relaxation_and_ground_state": ["The learned potential PET-OMat, first guess at the structure, which DFT may not use (4 atoms): 10 s on 4 vCPUs (AMD EPYC).", "r²SCAN single point, 16 runs: from 3 s (4 atoms, 200 k-points, spin-polarised) to 14 s (8 atoms, 968 k-points, spin-polarised) on 4 vCPUs (AMD EPYC), summing to 94 s.", "r²SCAN single point, 8 runs (spin-polarised): from 5 s (8 atoms, 512 k-points, light settings) to 18 s (16 atoms, 448 k-points) on 16 vCPUs, summing to 78 s.", "r²SCAN relaxation, 2 runs (4 atoms, spin-polarised): 7 s (864 k-points, 4 steps) and 10 s (800 k-points, 7 steps) on 4 vCPUs (AMD EPYC).", "r²SCAN relaxation, 9 runs (spin-polarised): from 6 s (8 atoms, 392 k-points, 6 steps) to 30 s (16 atoms, 180 k-points, 13 steps) on 16 vCPUs, summing to 1.9 min.", "r²SCAN single point with band energies (4 atoms, 4,800 k-points, bands at 336 k-points, spin-polarised): 8 s on 16 vCPUs (AMD EPYC).", "r²SCAN single point with density of states (4 atoms, 3,087 k-points, spin-polarised): 6 s on 16 vCPUs (AMD EPYC).", "r²SCAN+SOC single point with density of states (4 atoms, 3,087 k-points): 13 s on 16 vCPUs (AMD EPYC).", "Together these used 67 vCPU-minutes."]}}